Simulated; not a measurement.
{"formula": "BaWF6", "space_group": "C2/m", "property": "band gap and magnetic moments under pressure", "method": {"name": "r²SCAN+U (U = 3 eV on W), from cells of slightly less and more volume with the shape and atoms relaxed, at 0 K", "program": "dft", "known_error": "In our tests of r²SCAN on nine mostly stiff crystals without moments, the gap's dE/d ln V was on average 1.0 eV from the measured one and its dE/dP 7 meV per GPa, though a soft crystal's error per GPa can be many times that, and those tests say nothing of a magnet's slopes."}, "notes": ["The slopes leave out spin–orbit coupling, which can change them.", "The remaining notes are on the crystal's structure and ground state.", "The gap in r²SCAN+U may be too narrow, but a U on Mo or W can also open a gap in a crystal that is really a metal.", "The magnetic orders were compared without spin–orbit coupling, which is strong on W, and can change which is lowest.", "r²SCAN+U can choose the wrong magnetic order, or give one to a crystal that really has none.", "With a U, an order of the d orbitals can distort a crystal far more than it really does."], "caution": "Some of these results are doubtful; see the notes after them.", "values": {"gap_slope_with_pressure_meV_per_GPa": -5.0, "gap_slope_with_log_volume_eV": 0.29, "least_direct_gap_slope_with_log_volume_eV": 0.22, "log_moment_slope_with_log_volume": 0.02, "hydrostatic_bulk_modulus_GPa": 56.6}, "structure": {"cell": {"a": 6.744, "b": 7.621, "c": 4.789, "beta": 101.02}, "sites": [["Ba", "2a", 0, 0, 0], ["W", "2d", 0, 0.5, 0.5], ["F", "4i", 0.2111, 0, 0.5643], ["F", "8j", 0.1077, 0.3231, 0.7836]], "relaxed_in": "r²SCAN+U (U = 3 eV on W)", "starting_structure": "a calculated one, made by putting other elements into a structure from the Materials Project or the Crystallography Open Database and relaxing it with the learned potential PET-OMat"}, "ground_state": {"method": "r²SCAN+U", "program": "dft", "energy_above_hull_meV_per_atom": 0, "band_gap_eV": 2.44, "band_gap_with_spin_orbit_eV": 2.45, "magnetic_order": "ferromagnetic", "kind_of_order_is_decided_in_this_method": false}, "notes_on_the_results": {"notes": ["With 2% less and more volume (steps of 0.02 in ln V), and the shape and atoms relaxed, in the same magnetic order, the pressure changes by +1.21 and −1.06 GPa, which is a bulk modulus of 56.6 GPa. Each 1% of volume changes a by 0.29%, b by 0.38% and c by 0.33%, and the angles too.", "The r²SCAN+U gap changes by −6 meV when squeezed and by +5 meV when stretched, so dE/d ln V is 0.29 eV and dE/dP is −5.0 meV per GPa.", "The least direct gap changes by −5 meV when squeezed and by +4 meV when stretched, so its dE/d ln V is 0.22 eV and its dE/dP is −3.8 meV per GPa.", "The integral of the spin density's size, which is 0.26 μB per atom, changes by −0.04% when squeezed and by +0.04% when stretched, so d ln m/d ln V is 0.02. The net moment doesn't change.", "A small strain leads to a lower energy, so the structure may be unstable, and these results are for it with its symmetry kept.", "A slope of under 1 eV in the volume is within the method's error, so even its sign is unsure.", "The remaining notes are on the crystal's structure and ground state.", "The crystal's relaxation began in space group R-3m with 8 atoms in the primitive cell, and didn't keep that symmetry.", "Learned potentials relaxed some other structures of this formula and put them higher, and DFT didn't calculate them, so one may still be lower.", "The lowest calculated mixture of competing phases rests on the fitted energy of W, with which that metal's compounds are usually off by 0.1 eV for each of its atoms, and seldom by over 0.3. Alloys and other metal-rich compounds of W are left out in r²SCAN+U, and one of them might lower the mixture.", "The magnetic order is undecided, since the lowest states are too close to rank with confidence.", "The gap depends on the order: in r²SCAN+U and on the same k-points, another state, with opposed spins and no net moment, has a gap that is 0.05 eV wider."]}, "run_times": {"this_property": ["r²SCAN+U relaxation in a fixed cell, 9 runs (8 atoms, 360 k-points, spin-polarised): from 13 s (1 step) to 30 s (5 steps) on 16 vCPUs (AMD EPYC), summing to 3.0 min.", "r²SCAN+U single point with band energies, 3 runs (8 atoms, 360 k-points, bands at 74 k-points, spin-polarised): 13 to 14 s each on 16 vCPUs (AMD EPYC), summing to 40 s.", "Together these used 59 vCPU-minutes."]}}